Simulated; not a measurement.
{"formula": "TiB", "space_group": "Pnma", "property": "relaxed structure and ground state", "method": {"name": "optB88-vdW", "program": "VASP 6.6.1", "in_general": "The crystal is relaxed with density functional theory in VASP, a plane-wave PAW code, using optB88-vdW, a nonlocal van der Waals functional, with spin. DFT starts from a learned potential's guess (PET-MAD or PET-OMat) where that lies near the starting structure, and from the starting structure too where the guess goes far. A few collinear magnetic orders are tried wherever a moment survives, and the relaxation keeps the starting symmetry unless such an order lowers it. All this is at 0 K, for perfectly ordered crystals, without zero-point energy, spin–orbit coupling or a Hubbard U. VASP gives the energies, forces and stresses, and our own optimiser moves the atoms and the cell, with the stress corrected for the finite cutoff."}, "values": {"volume_Å3_per_atom": 10.63, "density_g_per_cm3": 4.58, "formation_energy_eV_per_atom": -0.834, "band_gap_eV": 0.0, "magnetic_order": "none"}, "structure": {"cell": {"a": 6.114, "b": 3.049, "c": 4.561}, "sites": [["Ti", "4c", 0.177, 0.25, 0.1215], ["B", "4c", 0.0303, 0.25, 0.599]], "relaxed_in": "optB88-vdW", "starting_structure": "a measured one from the Crystallography Open Database", "before_relaxation": {"space_group": "Pnma", "cell": {"a": 6.12, "b": 3.06, "c": 4.56}, "sites": [["Ti", "4c", 0.177, 0.25, 0.123], ["B", "4c", 0.029, 0.25, 0.603]]}}, "measured": ["Measured at an unlisted temperature: a = 6.120 Å, b = 3.060 Å and c = 4.560 Å (Wyckoff, Crystal Structures, volume 1, 1963; COD 9008946). The relaxed volume is 0.4% smaller. In the measured cell, the relaxed fractional coordinates put every atom within 0.02 Å of its measured place."], "notes_on_the_results": {"notes": ["Relaxed TiB: space group Pnma, 8 atoms in the primitive cell, 10.63 Å³ per atom, 4.58 g/cm³", "Neighbours: Ti has 7 B at 2.35 to 2.55 Å and 10 Ti at 2.87 to 3.27 Å. B has 2 B at 1.81 Å (115° apart) and 7 Ti at 2.35 to 2.55 Å.", "Formation energy: −0.834 eV per atom, from hcp Ti (space group P6_3/mmc) and α-rhombohedral B (space group R-3m).", "Magnetism: no moments. No lower state came from starting with parallel spins.", "Band gap (optB88-vdW): none, so it is a metal. The density of states at the Fermi level, averaged over about 0.1 eV, is 0.50 per eV per atom."]}, "run_times": {"this_calculation": ["VASP, optB88-vdW single point, 4 runs (8 atoms): from 36 s (48 k-points, spin-polarised, light settings) to 83 s (280 k-points, spin-polarised, light settings) on 16 vCPUs (AMD EPYC), summing to 3.8 min.", "The learned potential PET-OMat, finite-difference Hessian to precondition DFT's relaxation, 2 runs (8 atoms): 8 to 9 s each on 4 vCPUs (Intel Xeon).", "VASP, optB88-vdW relaxation, 2 runs (8 atoms): 70 s (240 k-points, 4 steps) and 2.4 min (540 k-points, 3 steps) on 16 vCPUs (AMD EPYC).", "VASP, optB88-vdW single point with band energies (8 atoms, 500 k-points, bands at 212 k-points): 77 s on 16 vCPUs (AMD EPYC).", "Together these used 2.3 vCPU-hours."]}}